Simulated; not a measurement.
{"formula": "Nb2AlC", "space_group": "P6_3/mmc", "property": "relaxed structure and ground state", "method": {"name": "LAK", "program": "VASP 6.6.1", "in_general": "The crystal is relaxed with density functional theory in VASP, a plane-wave PAW code, using LAK, a meta-GGA functional, with spin. DFT starts from a learned potential's guess (PET-MAD or PET-OMat) where that lies near the starting structure, and from the starting structure too where the guess goes far. A few collinear magnetic orders are tried wherever a moment survives, and the relaxation keeps the starting symmetry unless such an order lowers it. All this is at 0 K, for perfectly ordered crystals, without zero-point energy, spin–orbit coupling, a Hubbard U or long-range dispersion forces. VASP gives the energies, forces and stresses, and our own optimiser moves the atoms and the cell, with the stress corrected for the finite cutoff."}, "structure": {"cell": {"a": 3.126, "c": 14.034}, "sites": [["Nb", "4f", "1/3", "2/3", 0.5896], ["Al", "2c", "1/3", "2/3", 0.25], ["C", "2a", 0, 0, 0]], "relaxed_in": "LAK", "starting_structure": "a calculated one from the Materials Project", "before_relaxation": {"space_group": "P6_3/mmc", "cell": {"a": 3.123, "c": 13.938}, "sites": [["Nb", "4f", "1/3", "2/3", 0.5897], ["Al", "2c", "1/3", "2/3", 0.25], ["C", "2a", 0, 0, 0]]}}, "values": {"volume_Å3_per_atom": 14.85, "density_g_per_cm3": 6.28, "formation_energy_eV_per_atom": -0.578, "band_gap_eV": 0.0, "magnetic_order": "none"}, "notes_on_the_results": {"notes": ["Relaxed Nb₂AlC: space group P6_3/mmc, 8 atoms in the primitive cell, 14.85 Å³ per atom, 6.28 g/cm³", "Neighbours: Nb has 3 C at 2.20 Å, 3 Al at 2.89 Å and 9 Nb (3 at 3.10 and 6 at 3.13 Å). Al has 6 Nb at 2.89 Å and 6 Al at 3.13 Å [anticuboctahedron]. C has 6 Nb at 2.20 Å [CNb₆ octahedron].", "Formation energy: −0.578 eV per atom, from bcc Nb (space group Im-3m), fcc Al (space group Fm-3m) and graphite (space group P6_3/mmc).", "Magnetism: no moments. No lower state came from starting with parallel spins.", "Band gap (LAK): none, so it is a metal. The density of states at the Fermi level, averaged over about 0.1 eV, is 0.39 per eV per atom."]}, "run_times": {"this_calculation": ["VASP, LAK single point, 4 runs (8 atoms): from 93 s (300 k-points, light settings) to 3.0 min (300 k-points, spin-polarised, light settings) on 4 vCPUs (AMD EPYC), summing to 9.5 min.", "The learned potential PET-OMat, finite-difference Hessian to precondition DFT's relaxation, 2 runs (8 atoms): 12 to 13 s each on 4 vCPUs (AMD EPYC).", "VASP, LAK relaxation (8 atoms, 300 k-points, 4 steps): 7.0 min on 4 vCPUs (AMD EPYC).", "VASP, LAK relaxation (8 atoms, 507 k-points, 4 steps): 3.1 min on 16 vCPUs (Intel Xeon).", "VASP, LAK single point with band energies (8 atoms, 507 k-points, bands at 114 k-points): 9.6 min on 4 vCPUs (AMD EPYC).", "Together these used 2.6 vCPU-hours."]}}